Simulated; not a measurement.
{"formula": "AgPdAuO4", "space_group": "Imma", "property": "refractive index and optical absorption", "method": {"name": "r²SCAN by independent particles, moved to HSE06's gap, without excitons, local fields, phonons or spin–orbit coupling", "program": "dft", "known_error": "In our tests on 54 crystals with direct gaps over 1.2 eV, it missed the refractive index measured below the gap by 3% on average, while Abbe numbers were about a quarter too high, and absorption near the edge was often only half the measured."}, "notes": ["The onsets share the error of HSE06's gap. We have no test on such crystals, and in our tests on nine compounds of Pd, Pt or Ir without moments, none an oxide, fluoride or chloride, HSE06 missed the measured gap by 0.3 eV on average, either way.", "Coordinates of k are in the reciprocal axes of the conventional cell.", "The remaining notes are on the crystal's structure and ground state.", "r²SCAN puts Cu's and Ag's filled d levels too high, so such a compound's gap is typically 0.8 to 1.5 eV too narrow, and can close."], "caution": "Some of these results are doubtful; see the notes after them.", "structure": {"cell": {"a": 5.939, "b": 6.083, "c": 10.34}, "sites": [["Ag", "4e", 0, 0.25, 0.6511], ["Pd", "4a", 0, 0, 0], ["Au", "4c", 0.25, 0.25, 0.25], ["O", "8h", 0, 0.0372, 0.1953], ["O", "8i", 0.2188, 0.25, 0.9858]], "relaxed_in": "r²SCAN", "starting_structure": "a calculated one from the Alexandria database"}, "values": {"refractive_index_at_long_wavelengths": 3.19, "electronic_permittivity": 10.1, "refractive_index_at_589_nm": 3.4, "refractive_index_at_589_nm_by_polarisation": {"along a": 3.0, "along b": 3.5, "along c": 3.69}, "birefringence_at_long_wavelengths": 0.399, "birefringence_at_589_nm": 0.689, "abbe_number": null, "onset_of_direct_absorption_at_1_per_μm_eV": 1.36, "onset_above_band_gap_eV": 0.26, "onset_of_direct_absorption_at_10_per_μm_eV": 1.56, "direct_absorption_at_589_nm_per_μm": 16, "efficiency_of_an_ideal_solar_cell_0.5_μm_thick_by_direct_absorption_percent": 25.3}, "ground_state": {"method": "r²SCAN", "program": "dft", "energy_above_hull_meV_per_atom": 100, "magnetic_order": "none"}, "notes_on_the_results": {"notes": ["Every transition is moved up by 0.86 eV, which makes the least direct gap 1.29 eV, as in HSE06. The band gap in HSE06 is 1.10 eV, and without phonons nothing is absorbed between the two.", "The transition across r²SCAN's least direct gap, at a point near k = (0.18, 0, 0), is forbidden or nearly so: its Kane energy 2|p|²/m is under 0.01 eV. No transition at that point up to 3.0 eV higher has a mean Kane energy of 1 eV.", "The polarisations' onsets lie close together: their spread, from where one reaches 1 per μm to where all do, is 0.02 eV.", "Up to 8 eV, the mean ε₂, smoothed by 0.1 eV, has peaks of 7.9 at 1.9 eV, 11 at 2.9 eV and 11 at 4.2 eV.", "Light of 589 nm lies above the direct gap, so the index there is the real part of a complex one, which we haven't tested and which can change fast with the wavelength. The mean index doesn't rise from 656 nm to 486, where it is 3.95 and 3.60, so it has no Abbe number.", "Sunlight (AM1.5G) offers 44.3 mA/cm² above the band gap of 1.10 eV, of which a film 500 nm thick on a mirror, with no reflection at its front, absorbs 34.5 by direct transitions. With only the radiative loss of a perfect absorber with that gap, a film's efficiency would be 25.3%. That is as uncertain as the absorption near the edge.", "The shift exceeds the gap that it corrects, so the strength of the absorption near the edge is uncertain. If p, d or f levels of Au form a band edge, spin–orbit coupling mixes them, which can brighten a weak or forbidden transition, though not one that parity forbids."]}, "run_times": {"this_property": ["HSE06 single point with band energies (14 atoms, 75 k-points, bands at 9 k-points): 28 s on 16 vCPUs (AMD EPYC).", "r²SCAN single point with independent-particle optics (14 atoms, 180 k-points, 90-point k-mesh for the optics, 132 bands, k·p interpolation between the k-points): 61 s on 4 vCPUs (AMD EPYC).", "r²SCAN single point with independent-particle optics (14 atoms, 180 k-points, 1 k-point for the optics, 27 empty bands): 18 s on 4 vCPUs (AMD EPYC).", "Together these used 13 vCPU-minutes."]}}